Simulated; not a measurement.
{"formula": "C8H16CaO9P2", "space_group": "C2/c", "property": "Bader charges", "method": {"name": "r²SCAN+rVV10, with Bader's analysis of the density", "program": "our DFT code", "known_error": "In our tests on over 100 crystals, our DFT code's and VASP's mean charges of an element differed by 0.01 e in the median, and by about 0.3 e at most, in perchlorates, where our DFT code's match a calculation with all the electrons."}, "notes": ["Sites are numbered by element in the order of the structure's list, and are given only where an element's atoms differ by 0.05 e or more.", "A Bader charge is not an oxidation state: in a salt it's usually smaller, and in an alloy it also counts how the atoms share the space.", "Our own script averages the atoms' charges, and gives any maximum of the density on a bond between two like atoms of a non-metal or metalloid to those atoms.", "The remaining notes are on the crystal's structure and ground state.", "The gap in r²SCAN+rVV10 is typically 20 to 30% too narrow, by our tests."], "values": {"mean_charges_e": {"Ca": 1.69, "H": 0.34, "C": -0.19, "P": 3.65, "O": -1.44}, "charges_of_unlike_sites_e": {"H1": 0.61, "H2": 0.63, "H3": 0.62, "H4": 0.67, "H5": 0.06, "H6": 0.06, "H7": 0.07, "H8": 0.04, "C1": -0.68, "C2": -0.02, "C3": -0.04, "C4": -0.04, "O1": -1.23, "O2": -1.56, "O3": -1.54, "O4": -1.27, "O5": -1.49}, "mean_basin_volumes_Å3": {"Ca": 11.9, "H": 4.3, "C": 11.1, "P": 3.5, "O": 17.5}}, "structure": {"cell": {"a": 22.361, "b": 7.03, "c": 9.056, "beta": 104.18}, "sites": [["Ca", "4e", 0, 0.2193, 0.25], ["H", "8f", 0.0118, 0.2065, 0.6765], ["H", "8f", 0.0716, 0.0248, 0.576], ["H", "8f", 0.0882, 0.1902, 0.0616], ["H", "8f", 0.0875, 0.4494, 0.8701], ["H", "8f", 0.1601, 0.2165, 0.7618], ["H", "8f", 0.182, -0.0002, 0.5611], ["H", "8f", 0.1883, 0.4523, 0.7767], ["H", "8f", 0.2516, 0.073, 0.8942], ["C", "8f", 0.1684, 0.3401, 0.6959], ["C", "8f", 0.2106, 0.2918, 0.5956], ["C", "8f", 0.2116, 0.1102, 0.5339], ["C", "8f", 0.2494, 0.4306, 0.56], ["P", "8f", 0.093, 0.4216, 0.5938], ["O", "4e", 0, 0.8763, 0.25], ["O", "8f", 0.0574, 0.2596, 0.5021], ["O", "8f", 0.0619, 0.4925, 0.2099], ["O", "8f", 0.0767, 0.0972, 0.1293], ["O", "8f", 0.1038, 0.4152, 0.9834]], "relaxed_in": "r²SCAN+rVV10", "starting_structure": "a measured one from the Crystallography Open Database"}, "ground_state": {"method": "r²SCAN+rVV10", "program": "our DFT code", "energy_above_hull_meV_per_atom": 79, "magnetic_order": "none"}, "notes_on_the_results": {"notes": ["The basins leave out 3% of the cell, where the density is under 0.001 electrons per bohr³."]}, "run_times": {"this_property": ["Our DFT code, r²SCAN+rVV10 single point with Bader charges (72 atoms, 72 k-points): 52 s on 16 vCPUs (AMD EPYC)."]}}